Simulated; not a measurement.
{"formula": "Tl2CoBr4", "space_group": "P2_1/m", "property": "band gap", "method": {"name": "HSE06, without phonons or spin–orbit coupling, but for the values that name the coupling", "program": "dft", "known_error": "In our tests on 44 magnetic insulators of 3d metals, HSE06 missed the measured gap, mostly an edge of absorption, by 0.7 eV on average, and was usually too wide."}, "notes": ["Whether the gap is direct is judged in the zone of the magnetic cell, which is twice as large as the crystal's primitive cell and folds its bands.", "Excitations within a partly filled d shell can absorb light far below this gap.", "That is with the moments along c, and is only an estimate, since a magnet's band edges may be other states in the two methods.", "The remaining notes are on the crystal's structure and ground state.", "r²SCAN+U+rVV10 can choose the wrong magnetic order, or give one to a crystal that really has none."], "values": {"band_gap_eV": 3.6, "gap_type": "indirect", "least_direct_gap_eV": 3.71, "band_gap_with_spin_orbit_eV": 3.54, "sizes_of_the_largest_moments_within_atomic_spheres_μB": {"Co": 2.59}}, "structure": {"cell": {"a": 6.924, "b": 7.269, "c": 9.39, "beta": 109.81}, "sites": [["Tl", "2e", 0.1972, 0.25, 0.0361], ["Tl", "2e", 0.2923, 0.25, 0.585], ["Co", "2e", 0.7993, 0.25, 0.2159], ["Br", "2e", 0.5697, 0.25, 0.3579], ["Br", "2e", 0.6254, 0.25, 0.9449], ["Br", "4f", -0.0288, 0.4921, 0.7147]], "relaxed_in": "r²SCAN+U+rVV10 (U = 2.3 eV on Co)", "starting_structure": "a calculated one, made by putting other elements into a structure from the Materials Project or the Crystallography Open Database and relaxing it with the learned potential PET-OMat"}, "ground_state": {"method": "r²SCAN+U+rVV10", "program": "dft", "energy_above_hull_meV_per_atom": 6, "band_gap_eV": 2.82, "band_gap_with_spin_orbit_eV": 2.76, "magnetic_order": "antiferromagnetic"}, "notes_on_the_results": {"notes": ["The gap with spin–orbit coupling is HSE06's, less the 0.06 eV that the coupling takes from the gap in r²SCAN+U+rVV10 on this structure."]}, "run_times": {"this_property": ["HSE06 single point with band energies (28 atoms, 9 k-points, bands at 8 k-points, spin-polarised): 65 s on 32 vCPUs (AMD EPYC)."]}}